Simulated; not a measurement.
{"formula": "ScRh4", "space_group": "I4/m", "property": "relaxed structure and formation energy", "method": {"name": "r²SCAN", "program": "dft", "known_error": "On alloys and other crystals with few anions or none in our tests, it missed measured formation enthalpies by 0.05 eV per atom and volumes by 1.5% on average. Its competing phases and elements may have used any of our builds. Put on one zero, their energies agreed within 0.13 meV per atom in nine of ten, but about one magnetic run in fifty ended in another state."}, "notes": ["A learned potential took the relaxation's first steps, and DFT finished it. No distortion of lower symmetry was looked for, except any that an order of spins or orbitals brings, so the crystal may be unstable against one.", "The hull is built from a list of measured and predicted phases of these elements, in the same method. Most of those were relaxed by a learned potential and then loosely by DFT, which in a few left the potential's cell as it was.", "In our tests the cohesive energies of 22 transition metals missed by 0.4 eV per atom on average, and a compound carries its elements' errors in proportion.", "The states at the Fermi level are averaged over about 0.1 eV.", "The formation energy is relative to hcp Sc (ferromagnetic in r²SCAN, unlike the real metal; the moments lower that metal by about 40 meV per Sc atom) and fcc Rh.", "Our list of phases has no other structure of this formula, so none was compared."], "structure": {"cell": {"a": 6.118, "c": 3.924}, "sites": [["Sc", "2a", 0, 0, 0], ["Rh", "8h", 0.1912, 0.4007, 0]], "relaxed_in": "r²SCAN", "before_relaxation": {"source": "a calculated one from the Alexandria database", "space_group": "I4/m", "cell": {"a": 6.18, "c": 3.949}, "sites": [["Sc", "2a", 0, 0, 0], ["Rh", "8h", 0.1932, 0.4004, 0]]}}, "values": {"formation_energy_eV_per_atom": -0.444, "energy_above_hull_meV_per_atom": 90, "cohesive_energy_eV_per_atom": 5.6, "band_gap_eV": 0.0, "states_at_fermi_level_per_eV_per_atom": 0.99, "unenhanced_sommerfeld_coefficient_mJ_per_K2_per_mol_of_atoms": 2.33, "density_g_per_cm3": 10.32, "volume_Å3_per_atom": 14.69, "magnetic_order": "none", "dimensions_of_bonding": 3, "is_polar": false, "nearest_neighbours_Å": {"Rh–Rh": 2.64, "Sc–Rh": 2.72}, "neighbours": {"Sc": "12 Rh (4 at 2.72 and 8 at 2.79 Å) [cuboctahedron]", "Rh": "9 Rh at 2.64 to 2.81 Å and 3 Sc (1 at 2.72 and 2 at 2.79 Å) [cuboctahedron]"}, "shortest_distances_of_other_pairs_Å": {"Sc–Sc": 3.92}, "lowest_mixture_of_other_formulas": [{"formula": "ScRh3", "space_group": "Pm-3m", "share_of_atoms": 0.6, "formation_energy_eV_per_atom": -0.646, "structure_is_from": "the Materials Project"}, {"formula": "ScRh7", "space_group": "Fm-3m", "share_of_atoms": 0.4, "formation_energy_eV_per_atom": -0.364, "structure_is_from": "Alexandria"}], "energy_above_that_mixture_meV_per_atom": 90}, "notes_on_the_results": {"notes": ["No lower state came from starting with parallel or opposed spins."]}, "run_times": {"relaxation_and_ground_state": ["The learned potential PET-MAD, first guess at the structure, which DFT may not use (5 atoms): 11 s on 4 vCPUs (AMD EPYC).", "r²SCAN single point, 15 runs: from 8 s (5 atoms, 500 k-points, light settings) to 34 s (5 atoms, 500 k-points, spin-polarised, light settings) on 4 vCPUs (Intel Xeon), summing to 4.8 min.", "r²SCAN single point, 2 runs (10 atoms, 250 k-points, spin-polarised, light settings): 9 to 12 s each on 16 vCPUs.", "r²SCAN relaxation (5 atoms, 500 k-points, 6 steps): 19 s on 4 vCPUs (Intel Xeon).", "r²SCAN relaxation (5 atoms, 1,215 k-points, 5 steps): 13 s on 16 vCPUs (AMD EPYC).", "r²SCAN single point with band energies (5 atoms, 640 k-points, bands at 411 k-points): 25 s on 4 vCPUs (Intel Xeon).", "Together these used 32 vCPU-minutes."]}}